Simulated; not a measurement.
{"formula": "MgAg2Zn9", "space_group": "R-3m", "property": "orbital make-up of the electronic states", "method": {"name": "r²SCAN, with Löwdin's projections of the states", "program": "our DFT code", "known_error": "In our tests on 61 crystals, our DFT code and VASP agreed within 0.05 eV on a centre and 1 point on a share nine times in ten, but another choice of orbitals often changes a share by 10 to 60% of itself, and typically moves a centre by 0.1 eV, or by 0.3 for an early metal's d and 0.7 for a metal's p."}, "notes": ["Our DFT code projects the states on free atoms' orbitals, made orthogonal by Löwdin's method, and our own script averages over energy, so counts and shares are approximate.", "A shell's centre is the mean energy of the middle 80% of its filled states, over all its element's atoms, and its marks are the means around their 10% and 90% points. Its count includes its share of the bonds, so a formally empty shell has one too.", "In our tests against measurement (in arXiv:1505.05245 and arXiv:2007.11150), r²SCAN put the d states of Zn and Cd 1.6 to 3.2 eV too high.", "Energies are from the Fermi level, and states are counted down to −12 eV, or −17 for Zn 3d. A shell may have gaps between its marks, so its centre is a mean and needn't be a level. Weight in a distant band can pull a mark far out, and the centre too.", "Densities of states are of both spins, and are converged to about 5%, except beside narrow peaks and in dips. Those at the Fermi level are averaged over about 0.1 eV, so beside a steep edge they take in its tail."], "caution": "Some of these results are doubtful; see the notes after them.", "structure": {"cell": {"a": 5.046, "c": 24.986}, "sites": [["Mg", "3a", 0, 0, 0], ["Ag", "6c", 0, 0, 0.1424], ["Zn", "3b", 0, 0, 0.5], ["Zn", "6c", 0, 0, 0.3333], ["Zn", "18h", 0.1648, 0.8352, 0.2479]], "relaxed_in": "r²SCAN", "starting_structure": "a calculated one from the Alexandria database"}, "values": {"filled_shells": {"Ag 4d": {"electrons_per_atom": 9.9, "centre_eV": -5.12, "lower_mark_eV": -6.2, "upper_mark_eV": -4.3}, "Zn 3d": {"electrons_per_atom": 10.0, "centre_eV": -8.09, "lower_mark_eV": -8.8, "upper_mark_eV": -7.5}}, "states_at_the_fermi_level_per_eV_per_atom": 0.18, "mean_states_per_eV_per_atom_in_ranges_from_the_fermi_level": {"−1.5 to 0 eV": 0.24, "−0.3 to 0 eV": 0.19, "0 to 0.3 eV": 0.18, "0 to 1.5 eV": 0.22}, "shares_at_the_fermi_level_percent": {"Ag 4d": 3, "Zn 3d": 2, "the rest": 96}, "states_at_the_fermi_level_per_eV_per_atom_of_its_element": {"Ag 4d": 0.029, "Zn 3d": 0.004}}, "ground_state": {"method": "r²SCAN", "program": "our DFT code", "energy_above_hull_meV_per_atom": 13, "magnetic_order": "none"}, "notes_on_the_results": {"notes": ["Within 1.5 eV of the Fermi level the density of states, per eV and atom and averaged over about 0.1 eV, is highest (0.31) at −0.80 eV. Within 1.5 eV of the Fermi level it is lowest (0.13) at −0.45 eV.", "The rest of the states lies in shells that aren't named, such as most elements' outer s, or in no orbital, as between the atoms. At the Fermi level it is so large that the named shells are a poor description. Most metals' empty p shells aren't projected on, so their neighbours' counts and shares take in part of that weight."]}, "run_times": {"this_property": ["Our DFT code, r²SCAN single point with density of states (12 atoms, 8×8×8 k-mesh, 15×15×15 k-mesh for the density of states): 29 s on 16 vCPUs (AMD EPYC)."]}}